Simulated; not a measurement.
{"formula": "NbPtSi", "space_group": "Pnma", "property": "vacancy", "of": {"defect": "Si vacancy", "charge": 0}, "method": {"name": "r²SCAN supercell, relaxed in a fixed cell", "program": "dft", "known_error": "In 25 pure metals the vacancy's energy was 0.3 eV from the measured one on average and up to 1.1 eV off; no alloy or metallic compound was checked, and of magnetic compounds only two oxides, whose O vacancies were 0.3 and 0.9 eV too high."}, "notes": ["It is in a supercell of 48 atoms that repeats every 9.8 Å.", "In the compound the chemical potential of Si is at most its element's, and wherever it is lower, the vacancy costs less by as much.", "The values leave out spin–orbit coupling."], "values": {"formation_energy_with_its_atom_put_in_its_element_eV": 2.19, "the_same_with_no_atom_moved_eV": 2.57, "element_as": "Si (space group Fd-3m)", "change_of_net_moment_muB": 0.0}, "structure": {"cell": {"a": 6.465, "b": 3.818, "c": 7.383}, "sites": [["Nb", "4c", 0.0267, 0.25, 0.1638], ["Pt", "4c", 0.1514, 0.25, 0.5656], ["Si", "4c", 0.27, 0.25, 0.8737]], "relaxed_in": "r²SCAN", "starting_structure": "a measured one from the Crystallography Open Database"}, "ground_state": {"method": "r²SCAN", "program": "dft", "energy_above_hull_meV_per_atom": 0, "magnetic_order": "none"}, "notes_on_the_results": {"notes": ["Relaxing moves the nearest atoms: 4 Pt by 0.06 Å inwards on average; 5 Nb by 0.11 Å inwards on average.", "A learned potential (PET-OMat) gave DFT its first guess, and found no other low minimum by pushing the atoms around this vacancy."]}, "run_times": {"this_property": ["The learned potential PET-OMat, relaxations of a supercell with a vacancy (47 atoms, 1 defect position): 28 s on 16 vCPUs (AMD EPYC).", "r²SCAN relaxation in a fixed cell, 2 runs (3×3×3 k-mesh): 40 s (47 atoms, 5 steps) and 42 s (48 atoms, 4 steps) on 16 vCPUs (AMD EPYC).", "r²SCAN single point, 5 runs: from 13 s (12 atoms, 864 k-points) to 2.2 min (47 atoms, 6×6×6 k-mesh) on 16 vCPUs (AMD EPYC), summing to 4.7 min.", "r²SCAN single point (12 atoms, 108 k-points): 11 s on 4 vCPUs (AMD EPYC).", "Together these used 1.7 vCPU-hours.", "Its runs, timed or not, include those on the perfect crystal, but not any shared ones behind its element's energy."]}}